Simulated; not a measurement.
{"formula": "Ca4Sb2O", "space_group": "I4/mmm", "property": "phonon spectrum", "method": {"name": "harmonic phonons by finite displacements in r²SCAN+rVV10", "program": "The DFT code for the forces and phonopy 4.13 for the interpolation, with our own scripts for the force constants and sums", "known_error": "In our tests of r²SCAN on insulators without moments, the highest optical frequency at Γ, without any longitudinal shift, was typically 1.3% from the measured one (91 crystals) and the entropy at 298 K 1.2% (62), with nine in ten within about 6 and 4%, but one soft polar mode was 30% too low."}, "notes": ["The force constants are from frozen waves at 4 distinct wavevectors, on a superlattice that is at least 9 Å across.", "The LO–TO splitting is from Born charges and ε∞ found by perturbation theory with r²SCAN.", "The optical frequencies at Γ are without the shift of the longitudinal modes.", "On a superlattice under 10 Å across the displacements may be off by 5% or more, since it has few of the long waves on which they rest.", "The sums over the modes are given whether or not the crystal survives to each temperature, and leave out anharmonicity and thermal expansion.", "An instability between the calculated wavevectors could be missed, as could a weak one to a uniform strain.", "The Debye temperature is that of a Debye spectrum with the same mean frequency, and can lie far from the usual one, which rests on the sound waves.", "The dispersion's lines are in the reciprocal axes of the conventional cell, and run from Γ up to the wave that doubles the primitive cell. A point with * is interpolated, which is least sure for the lowest branches, and can make a real mode imaginary. At ζ = 0 the longitudinal modes have their shift for that direction. On a superlattice under 10 Å across, a low mode with * can be off by half or more, as one was in our test of HfVGe.", "Wavevectors q are in the reciprocal axes of the conventional cell.", "The values leave out spin–orbit coupling.", "The remaining notes are on the crystal's structure and ground state.", "The gap in r²SCAN+rVV10 is typically 20 to 30% too narrow, by our tests.", "With spin–orbit coupling a gap in r²SCAN+rVV10 is usually too narrow, so it needn't be nearer the real one than the gap without."], "values": {"has_imaginary_modes": false, "highest_frequency_cm-1": 431, "optical_frequencies_at_gamma_cm-1": [84, 84, 85, 128, 136, 136, 150, 150, 152, 152, 163, 165, 174, 252, 252, 306, 354, 354], "highest_longitudinal_frequency_at_gamma_cm-1": 400, "frequencies_at_zone_boundary_cm-1": {"q = (0, 0, 1)": [41, 41, 76, 76, 81, 98, 141, 141, 144, 144, 144, 153, 153, 158, 163, 209, 252, 252, 331, 354, 354], "q = (1/2, 0, 1/2)": [45, 88, 90, 95, 102, 116, 121, 122, 126, 137, 160, 163, 169, 197, 212, 212, 232, 242, 285, 357, 431], "q = (1/2, 1/2, 0)": [93, 93, 95, 101, 102, 103, 113, 116, 122, 124, 143, 155, 157, 182, 197, 201, 221, 271, 342, 409, 410]}, "dispersion_cm-1": {"(ζ, 0, 0)": {"ζ = 0": [0, 0, 0, 84, 84, 85, 128, 136, 150, 150, 152, 152, 163, 165, 171, 174, 251, 261, 306, 354, 400], "ζ = 1/4*": [51, 57, 60, 84, 89, 118, 120, 131, 135, 144, 147, 165, 166, 174, 190, 198, 239, 271, 284, 355, 417], "ζ = 1/2*": [43, 88, 94, 95, 103, 110, 117, 122, 137, 144, 146, 161, 175, 197, 212, 213, 229, 245, 285, 357, 431], "ζ = 3/4*": [43, 67, 78, 84, 102, 105, 111, 135, 140, 145, 151, 154, 166, 168, 204, 206, 240, 267, 288, 356, 404], "ζ = 1": [41, 41, 76, 76, 81, 98, 141, 141, 144, 144, 144, 153, 153, 158, 163, 209, 252, 252, 331, 354, 354]}, "(ζ, ζ, 0)": {"ζ = 0": [0, 0, 0, 84, 84, 85, 128, 136, 150, 150, 152, 152, 163, 165, 171, 174, 251, 261, 306, 354, 400], "ζ = 1/8*": [37, 37, 65, 66, 88, 109, 124, 139, 139, 148, 150, 150, 167, 169, 178, 191, 243, 270, 295, 360, 404], "ζ = 1/4*": [67, 68, 69, 95, 103, 114, 121, 129, 138, 140, 147, 148, 167, 175, 193, 220, 230, 267, 295, 378, 411], "ζ = 3/8*": [83, 86, 94, 101, 104, 108, 112, 124, 125, 130, 146, 149, 163, 189, 193, 199, 237, 261, 326, 399, 412], "ζ = 1/2": [93, 93, 95, 101, 102, 103, 113, 116, 122, 124, 143, 155, 157, 182, 197, 201, 221, 271, 342, 409, 410]}, "(0, 0, ζ)": {"ζ = 0": [0, 0, 0, 84, 84, 128, 132, 136, 136, 150, 150, 152, 152, 163, 174, 206, 251, 251, 332, 354, 354], "ζ = 1/4*": [14, 14, 26, 83, 83, 122, 137, 137, 137, 149, 149, 152, 152, 163, 171, 206, 252, 252, 332, 354, 354], "ζ = 1/2*": [28, 28, 50, 81, 81, 113, 138, 138, 142, 148, 148, 153, 153, 163, 166, 207, 252, 252, 331, 354, 354], "ζ = 3/4*": [37, 37, 70, 78, 78, 104, 139, 139, 144, 146, 146, 153, 153, 160, 163, 209, 252, 252, 331, 354, 354], "ζ = 1": [41, 41, 76, 76, 81, 98, 141, 141, 144, 144, 144, 153, 153, 158, 163, 209, 252, 252, 331, 354, 354]}}, "density_of_states": {"bin_width_cm-1": 25, "percent_of_modes": [0, 2, 5, 13, 15, 16, 13, 7, 6, 5, 4, 3, 1, 1, 3, 2, 4, 1]}, "mean_frequency_cm-1": 175, "mean_frequency_by_element_cm-1": {"Ca": 177, "Sb": 104, "O": 307}, "debye_temperature_of_the_mean_frequency_K": 335, "widest_gap_cm-1": 12, "branch_groups": [{"branches": 19, "range_cm-1": [0, 342], "kinetic_energy_percent": {"Ca": 62, "Sb": 32}}, {"branches": 2, "range_cm-1": [354, 431], "kinetic_energy_percent": {"O": 90, "Ca": 10}}], "zero_point_energy_meV_per_atom": 32.5, "vibrational_free_energy_meV_per_atom": {"50 K": 32, "100 K": 28, "200 K": 9, "298 K": -21, "600 K": -155, "1000 K": -391}, "vibrational_entropy_J_per_K_mol_atoms": {"50 K": 3.5, "100 K": 11.5, "200 K": 24.6, "298 K": 33.5, "600 K": 50.3, "1000 K": 62.9}, "isochoric_heat_capacity_J_per_K_mol_atoms": {"50 K": 7.4, "100 K": 15.6, "200 K": 21.5, "298 K": 23.2, "600 K": 24.5, "1000 K": 24.8}, "isochoric_specific_heat_at_298_K_J_per_g_K": 0.387, "mean_on_site_force_constant_N_per_m": {"Ca": 84, "Sb": 85, "O": 102}, "rms_displacement_along_one_axis_at_298_K_Å": {"Ca": 0.101, "Sb": 0.09, "O": 0.139}, "rms_displacement_along_one_axis_at_0_K_Å": {"Ca": 0.053, "Sb": 0.039, "O": 0.07}, "rms_displacement_by_axis_at_298_K_Å": {"Ca": {"c": 0.111, "perpendicular to c": 0.096}, "Sb": {"c": 0.084, "perpendicular to c": 0.093}, "O": {"c": 0.214, "perpendicular to c": 0.079}}}, "structure": {"cell": {"a": 4.667, "c": 16.214}, "sites": [["Ca", "4c", 0, 0.5, 0], ["Ca", "4e", 0, 0, 0.1651], ["Sb", "4e", 0, 0, 0.3607], ["O", "2a", 0, 0, 0]], "relaxed_in": "r²SCAN+rVV10", "starting_structure": "a calculated one from the Open Quantum Materials Database"}, "ground_state": {"method": "r²SCAN+rVV10", "program": "dft", "energy_above_hull_meV_per_atom": 0, "magnetic_order": "none"}, "notes_on_the_results": {"notes": ["The zone's boundary is listed only where a wave doubles the cell. The softest mode there has 62% of its kinetic energy on Sb and 34% on Ca, and moves the atoms mostly perpendicular to c.", "The remaining notes are on the crystal's structure and ground state.", "The crystal's relaxation began in space group I4mm with 7 atoms in the primitive cell, and ended within 0.03 Å of the higher symmetry of space group I4/mmm."]}, "run_times": {"this_property": ["r²SCAN+rVV10 single point (7 atoms, 200 k-points): 17 s on 4 vCPUs (Intel Xeon).", "r²SCAN+rVV10 single point, 24 runs: from 6 s (7 atoms, 200 k-points) to 29 s (14 atoms, 100 k-points) on 16 vCPUs, summing to 6.1 min.", "r²SCAN DFPT permittivity and Born charges with their ground state (7 atoms, 100 k-points, 600-point k-mesh for the density and further k-points of its own for the field's response): 2.3 min on 4 vCPUs (Intel Xeon).", "phonopy, phonon spectrum and thermal properties from given force constants (7 atoms): 3 s on 4 vCPUs (Intel Xeon).", "phonopy, phonon density of states from given force constants (7 atoms): 3 s on 4 vCPUs (Intel Xeon).", "phonopy, phonon dispersion from given force constants (7 atoms): 2 s on 4 vCPUs (Intel Xeon).", "Together these used 1.8 vCPU-hours."]}}